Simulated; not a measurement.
{"formula": "Cs2PtAs", "space_group": "Amm2", "property": "electric field gradients and quadrupole couplings", "method": {"name": "r²SCAN+rVV10", "program": "dft", "known_error": "In our tests on 74 crystals, none a known magnet or with a U, 83 quadrupole couplings lay typically 10% from the measured ones, but small ones can be far off, and in four salts with nearly degenerate d orbitals Fe's Mössbauer splittings were mostly 1.6 to 3 times too large."}, "notes": ["The gradients are for atoms at rest. Vzz is the tensor's principal value of largest size. A coupling is the size of eQVzz/h, for the isotope's tabulated quadrupole moment Q (Stone, IAEA, INDC(NDS)-0833, 2021). A site's number counts its element's sites in the structure's order.", "Spin–orbit coupling is left out, which can move the gradients at and beside Pt. In our tests it moved some heavy elements' by next to nothing, and Bi's in Bi₂Se₃ by over half.", "The gradients are those of the magnetic state, whose order, uneven filling of the orbitals or slight distortion can give a site a gradient or an asymmetry that the structure's symmetry forbids. Where it makes a site's atoms differ, the largest is given. An NQR line leaves out the hyperfine field of that order, which would split it.", "The remaining notes are on the crystal's structure and ground state.", "r²SCAN+rVV10 can give a metal moments that are too large, or that the real one lacks, and can choose the wrong order."], "caution": "Some of these results are doubtful; see the notes after them.", "structure": {"cell": {"a": 6.839, "b": 11.008, "c": 7.462}, "sites": [["Cs", "4d", 0, 0.1678, 0], ["Cs", "4e", 0.5, 0.1753, 0.3337], ["Pt", "4c", 0.292, 0, 0.6697], ["As", "2a", 0, 0, 0.4988], ["As", "2b", 0.5, 0, 0.9288]], "relaxed_in": "r²SCAN+rVV10", "starting_structure": "a calculated one from the Alexandria database"}, "values": {"sites": {"Cs1": {"Vzz_1e21_V_per_m2": -7.74, "asymmetry": 0.57, "isotope": "133Cs", "quadrupole_coupling_size_MHz": 0.642, "highest_NQR_line_MHz": 0.133}, "Cs2": {"Vzz_1e21_V_per_m2": 9.68, "asymmetry": 0.99, "isotope": "133Cs", "quadrupole_coupling_size_MHz": 0.802, "highest_NQR_line_MHz": 0.154}, "Pt": {"Vzz_1e21_V_per_m2": null}, "As1": {"Vzz_1e21_V_per_m2": -9.63, "asymmetry": 0.84, "Vzz_axis": "along a", "isotope": "75As", "quadrupole_coupling_size_MHz": 72.4, "highest_NQR_line_MHz": 40.2}, "As2": {"Vzz_1e21_V_per_m2": 8.76, "asymmetry": 0.48, "Vzz_axis": "along a", "isotope": "75As", "quadrupole_coupling_size_MHz": 65.9, "highest_NQR_line_MHz": 34.2}}}, "ground_state": {"method": "r²SCAN+rVV10", "program": "dft", "energy_above_hull_meV_per_atom": 0, "magnetic_order": "antiferromagnetic"}, "notes_on_the_results": {"notes": ["In 10²¹ V/m², Vzz comes out as −34.9 (asymmetry 0.02) at Pt. That isn't given as a value, since it's what is left of large parts that cancel, on which our codes have disagreed.", "By Löwdin's projections, As1's p orbital along the axis of Vzz holds 1.30 electrons, and the two across it 1.23 each on average; As2's p orbital along the axis of Vzz holds 1.15 electrons, and the two across it 1.29 each on average. These counts move charge from anions to cations, so they compare only between sites with like neighbours, and to about 0.03 electron. In our tests an imbalance of under 0.2 electron followed the gradient poorly.", "At Cs1 and Cs2, a coarser mesh of k-points may change the gradient by up to a quarter, or by 0.04 × 10²¹ V/m² where it is small.", "Where the asymmetry is near 1, Vzz's sign and axis say little.", "The remaining notes are on the crystal's structure and ground state.", "Spin–orbit coupling takes the ground state's density of states at the Fermi level from 0.31 to 0.38 per eV per atom."]}, "run_times": {"this_property": ["r²SCAN+rVV10 single point with electric field gradients, 2 runs (16 atoms, spin-polarised): 2.7 min (180 k-points) and 3.0 min (336 k-points) on 16 vCPUs (Intel Xeon).", "r²SCAN+rVV10 single point (16 atoms, 180 k-points, spin-polarised): 55 s on 16 vCPUs (AMD EPYC).", "Together these used 1.8 vCPU-hours."]}}